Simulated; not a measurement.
{"formula": "Ti6O11", "space_group": "P-1", "property": "electric field gradients and quadrupole couplings", "method": {"name": "r²SCAN+U (U = 1.4 eV on Ti)", "program": "dft", "known_error": "In our tests on 74 crystals, none a known magnet or with a U, 83 quadrupole couplings lay typically 10% from the measured ones, but small ones can be far off, and in four salts with nearly degenerate d orbitals Fe's Mössbauer splittings were mostly 1.6 to 3 times too large."}, "notes": ["The gradients are for atoms at rest. Vzz is the tensor's principal value of largest size. A coupling is the size of eQVzz/h, for the isotope's tabulated quadrupole moment Q (Stone, IAEA, INDC(NDS)-0833, 2021). A site's number counts its element's sites in the structure's order.", "The gradients are those of the magnetic state, whose order, uneven filling of the orbitals or slight distortion can give a site a gradient or an asymmetry that the structure's symmetry forbids. Where it makes a site's atoms differ, the largest is given. An NQR line leaves out the hyperfine field of that order, which would split it.", "The remaining notes are on the crystal's structure and ground state.", "r²SCAN+U can choose the wrong magnetic order, or give one to a crystal that really has none.", "A U can give moments to a compound with one d electron that really has none, as it does the metal SrVO₃, and VO₂, whose ions really pair.", "With a U, an order of the d orbitals can distort a crystal far more than it really does."], "caution": "Some of these results are doubtful; see the notes after them.", "structure": {"cell": {"a": 5.307, "b": 7.526, "c": 21.008, "alpha": 87.87, "beta": 86.97, "gamma": 69.54}, "sites": [["Ti", "2i", 0.0467, 0.0171, 0.354], ["Ti", "2i", 0.0937, 0.0319, 0.0588], ["Ti", "2i", 0.1429, 0.3801, 0.2965], ["Ti", "2i", 0.1481, 0.0483, 0.2058], ["Ti", "2i", 0.1723, 0.3908, 0.115], ["Ti", "2i", 0.2098, 0.071, 0.5247], ["Ti", "2i", 0.2904, 0.4309, 0.4734], ["Ti", "2i", 0.3278, 0.1098, 0.8857], ["Ti", "2i", 0.3527, 0.4494, 0.7934], ["Ti", "2i", 0.3617, 0.1211, 0.7012], ["Ti", "2i", 0.4062, 0.4693, 0.9413], ["Ti", "2i", 0.4493, 0.4846, 0.6452], ["O", "2i", 0.0172, 0.338, 0.5187], ["O", "2i", 0.021, 0.3407, 0.2051], ["O", "2i", 0.0657, 0.0222, 0.8547], ["O", "2i", 0.072, 0.0254, 0.4446], ["O", "2i", 0.0844, 0.0294, 0.7288], ["O", "2i", 0.0909, 0.6972, 0.9322], ["O", "2i", 0.1342, 0.7132, 0.6531], ["O", "2i", 0.1529, 0.3837, 0.8792], ["O", "2i", 0.1843, 0.0602, 0.9669], ["O", "2i", 0.1944, 0.3903, 0.7066], ["O", "2i", 0.2356, 0.0784, 0.6185], ["O", "2i", 0.2704, 0.4235, 0.3826], ["O", "2i", 0.3142, 0.0962, 0.2928], ["O", "2i", 0.3169, 0.4382, 0.033], ["O", "2i", 0.3477, 0.1152, 0.121], ["O", "2i", 0.3649, 0.7894, 0.3487], ["O", "2i", 0.4091, 0.8031, 0.0682], ["O", "2i", 0.4233, 0.4755, 0.2712], ["O", "2i", 0.4227, 0.4759, 0.5551], ["O", "2i", 0.4335, 0.4777, 0.1453], ["O", "2i", 0.4729, 0.1577, 0.7933], ["O", "2i", 0.4848, 0.1605, 0.4811]], "relaxed_in": "r²SCAN+U (U = 1.4 eV on Ti)", "starting_structure": "a calculated one from the Open Quantum Materials Database"}, "values": {"sites": {"Ti1": {"Vzz_1e21_V_per_m2": 4.28, "asymmetry": 0.08, "Vzz_axis": "at 75° to its shortest bond (to O)", "isotope": "49Ti", "quadrupole_coupling_size_MHz": 25.5, "highest_NQR_line_MHz": 5.47}, "Ti2": {"Vzz_1e21_V_per_m2": -1.35, "asymmetry": 0.48, "Vzz_axis": "towards a neighbouring O", "isotope": "49Ti", "quadrupole_coupling_size_MHz": 8.04, "highest_NQR_line_MHz": 1.68}, "Ti3": {"Vzz_1e21_V_per_m2": 4.6, "asymmetry": 0.33, "Vzz_axis": "at 30° to its shortest bond (to O)", "isotope": "49Ti", "quadrupole_coupling_size_MHz": 27.5, "highest_NQR_line_MHz": 5.82}, "Ti4": {"Vzz_1e21_V_per_m2": 7.8, "asymmetry": 0.45, "Vzz_axis": "at 42° to its shortest bond (to O)", "isotope": "49Ti", "quadrupole_coupling_size_MHz": 46.6, "highest_NQR_line_MHz": 9.77}, "Ti5": {"Vzz_1e21_V_per_m2": -2.47, "asymmetry": 0.67, "Vzz_axis": "towards a neighbouring O", "isotope": "49Ti", "quadrupole_coupling_size_MHz": 14.7, "highest_NQR_line_MHz": 3.01}, "Ti6": {"Vzz_1e21_V_per_m2": 2.92, "asymmetry": 0.59, "Vzz_axis": "at 85° to its shortest bond (to O)", "isotope": "49Ti", "quadrupole_coupling_size_MHz": 17.4, "highest_NQR_line_MHz": 3.6}, "Ti7": {"Vzz_1e21_V_per_m2": 2.57, "asymmetry": 0.34, "Vzz_axis": "at 64° to its shortest bond (to O)", "isotope": "49Ti", "quadrupole_coupling_size_MHz": 15.3, "highest_NQR_line_MHz": 3.24}, "Ti8": {"Vzz_1e21_V_per_m2": 2.32, "asymmetry": 1.0, "isotope": "49Ti", "quadrupole_coupling_size_MHz": 13.9, "highest_NQR_line_MHz": 2.65}, "Ti9": {"Vzz_1e21_V_per_m2": 7.63, "asymmetry": 0.45, "Vzz_axis": "at 40° to its shortest bond (to O)", "isotope": "49Ti", "quadrupole_coupling_size_MHz": 45.6, "highest_NQR_line_MHz": 9.57}, "Ti10": {"Vzz_1e21_V_per_m2": 4.4, "asymmetry": 0.16, "Vzz_axis": "towards a neighbouring O", "isotope": "49Ti", "quadrupole_coupling_size_MHz": 26.3, "highest_NQR_line_MHz": 5.62}, "Ti11": {"Vzz_1e21_V_per_m2": -1.54, "asymmetry": 0.18, "Vzz_axis": "towards a neighbouring O", "isotope": "49Ti", "quadrupole_coupling_size_MHz": 9.18, "highest_NQR_line_MHz": 1.96}, "Ti12": {"Vzz_1e21_V_per_m2": 4.0, "asymmetry": 0.46, "Vzz_axis": "at 24° to its shortest bond (to O)", "isotope": "49Ti", "quadrupole_coupling_size_MHz": 23.9, "highest_NQR_line_MHz": 5.01}, "O1": {"Vzz_1e21_V_per_m2": 2.05, "asymmetry": 0.81, "isotope": "17O", "quadrupole_coupling_size_MHz": 1.27, "highest_NQR_line_MHz": 0.347}, "O2": {"Vzz_1e21_V_per_m2": -0.77, "asymmetry": 0.85, "isotope": "17O", "quadrupole_coupling_size_MHz": 0.474, "highest_NQR_line_MHz": 0.129}, "O3": {"Vzz_1e21_V_per_m2": 1.09, "asymmetry": 0.6, "isotope": "17O", "quadrupole_coupling_size_MHz": 0.675, "highest_NQR_line_MHz": 0.191}, "O4": {"Vzz_1e21_V_per_m2": 2.49, "asymmetry": 0.94, "isotope": "17O", "quadrupole_coupling_size_MHz": 1.54, "highest_NQR_line_MHz": 0.412}, "O5": {"Vzz_1e21_V_per_m2": 1.58, "asymmetry": 0.43, "isotope": "17O", "quadrupole_coupling_size_MHz": 0.978, "highest_NQR_line_MHz": 0.284}, "O6": {"Vzz_1e21_V_per_m2": -2.68, "asymmetry": 0.75, "isotope": "17O", "quadrupole_coupling_size_MHz": 1.66, "highest_NQR_line_MHz": 0.458}, "O7": {"Vzz_1e21_V_per_m2": 3.08, "asymmetry": 0.71, "isotope": "17O", "quadrupole_coupling_size_MHz": 1.91, "highest_NQR_line_MHz": 0.53}, "O8": {"Vzz_1e21_V_per_m2": 1.54, "asymmetry": 0.39, "isotope": "17O", "quadrupole_coupling_size_MHz": 0.956, "highest_NQR_line_MHz": 0.279}, "O9": {"Vzz_1e21_V_per_m2": -1.25, "asymmetry": 0.93, "isotope": "17O", "quadrupole_coupling_size_MHz": 0.776, "highest_NQR_line_MHz": 0.208}, "O10": {"Vzz_1e21_V_per_m2": 0.59, "asymmetry": 0.46, "isotope": "17O", "quadrupole_coupling_size_MHz": 0.366, "highest_NQR_line_MHz": 0.106}, "O11": {"Vzz_1e21_V_per_m2": 1.83, "asymmetry": 0.89, "isotope": "17O", "quadrupole_coupling_size_MHz": 1.13, "highest_NQR_line_MHz": 0.305}, "O12": {"Vzz_1e21_V_per_m2": -1.28, "asymmetry": 0.63, "isotope": "17O", "quadrupole_coupling_size_MHz": 0.793, "highest_NQR_line_MHz": 0.223}, "O13": {"Vzz_1e21_V_per_m2": 0.46, "asymmetry": 0.63, "isotope": "17O", "quadrupole_coupling_size_MHz": 0.282, "highest_NQR_line_MHz": 0.079}, "O14": {"Vzz_1e21_V_per_m2": -1.17, "asymmetry": 0.92, "isotope": "17O", "quadrupole_coupling_size_MHz": 0.723, "highest_NQR_line_MHz": 0.194}, "O15": {"Vzz_1e21_V_per_m2": 1.46, "asymmetry": 0.37, "isotope": "17O", "quadrupole_coupling_size_MHz": 0.903, "highest_NQR_line_MHz": 0.264}, "O16": {"Vzz_1e21_V_per_m2": -2.88, "asymmetry": 0.92, "isotope": "17O", "quadrupole_coupling_size_MHz": 1.78, "highest_NQR_line_MHz": 0.477}, "O17": {"Vzz_1e21_V_per_m2": -2.62, "asymmetry": 0.73, "isotope": "17O", "quadrupole_coupling_size_MHz": 1.62, "highest_NQR_line_MHz": 0.449}, "O18": {"Vzz_1e21_V_per_m2": 1.52, "asymmetry": 0.06, "isotope": "17O", "quadrupole_coupling_size_MHz": 0.939, "highest_NQR_line_MHz": 0.282}, "O19": {"Vzz_1e21_V_per_m2": -2.09, "asymmetry": 0.88, "isotope": "17O", "quadrupole_coupling_size_MHz": 1.29, "highest_NQR_line_MHz": 0.349}, "O20": {"Vzz_1e21_V_per_m2": 1.0, "asymmetry": 0.45, "isotope": "17O", "quadrupole_coupling_size_MHz": 0.621, "highest_NQR_line_MHz": 0.18}, "O21": {"Vzz_1e21_V_per_m2": 0.14, "asymmetry": 0.84, "isotope": "17O", "quadrupole_coupling_size_MHz": 0.087, "highest_NQR_line_MHz": 0.023}, "O22": {"Vzz_1e21_V_per_m2": 1.97, "asymmetry": 0.69, "isotope": "17O", "quadrupole_coupling_size_MHz": 1.22, "highest_NQR_line_MHz": 0.34}}}, "ground_state": {"method": "r²SCAN+U", "program": "dft", "energy_above_hull_meV_per_atom": 15, "magnetic_order": "ferrimagnetic", "kind_of_order_is_decided_in_this_method": false}, "notes_on_the_results": {"notes": ["Where the asymmetry is near 1, Vzz's sign and axis say little.", "The remaining notes are on the crystal's structure and ground state.", "The crystal's relaxation began in space group C2/m with 34 atoms in the primitive cell, and didn't keep that symmetry.", "Another structure of this formula, a measured one (COD 1008195) in space group P-1 too but with its atoms arranged differently, lies 11 meV per atom below the crystal.", "Against the structure on which the magnetic orders were first compared, the lowest one's relaxation shifts atoms by up to 0.05 Å.", "The electrons with a U may settle in several states, and this is the lowest that a search found in this cell."]}, "run_times": {"this_property": ["r²SCAN+U single point with electric field gradients (68 atoms, 160 k-points, spin-polarised): 19 min on 32 vCPUs (Intel Xeon)."]}}